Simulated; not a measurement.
{"step": "CH2CHCH2* → CH2CHCH* + H*", "covered_by": "Si*, 16 in the cell, or 13.7 a nm²", "face": "CoSi(100)", "about": "Part of a network of reactions for the thermal atomic layer deposition of CoSi on itself. The slab was cut from the crystal at rev-vdW-DF2's lattice (a = 4.419 Å), and is 7.5 Å thick, with its lowest 50% of atoms held and Co and Si outermost. In rev-vdW-DF2 it had the lowest surface energy, by only 1 to 3%, of 29 endings of 6 low-index faces that aren't polar, each in its smallest cell, at chemical potentials midway between those of the film's equilibria with its two neighbouring solids. In rev-vdW-DF2's tests of this slab with Cl, CO and an adatom, a finer k-mesh than the energies' moved an energy of adsorption by up to 0.008 eV (0.5%), a wider cell (where the site was the same) by 0.005 eV (0.3%), and more held layers by 0.01 eV (0.7%), where the percentages are of those energies' mean size. The clean slab has no moment in rev-vdW-DF2, but r²SCAN+rVV10 has a magnetic state that is 20 meV an atom lower, which isn't used.", "method": "Plane-wave PAW DFT in our DFT code. rev-vdW-DF2 made the structures and vibrations, from starts that learned potentials proposed, and r²SCAN+rVV10, optB88-vdW and RPBE are single points on those structures. optB88-vdW is close kin to rev-vdW-DF2, so their agreement shows little. RPBE has no dispersion, so it binds large fragments too weakly, to the slab and to each other. A star marks what is adsorbed. Energies are electronic, with no zero-point energy unless they say so. PET-MAD ran with D3 dispersion. The slab is Co48Si48, with its lowest 48 atoms held, in a cell of 1.17 nm² by 27.5 Å, with a dipole correction. Its k-mesh is 2×2 shifted for structures and 3×3 for energies, which are extrapolated from a Gaussian smearing of 0.2 eV. Each energy had a search for lower electronic states. rev-vdW-DF2's also tested for a magnet, and the other methods have spin only where it found one. In a bond or a structure the slab's atoms are marked (s) and the layer's (l), and z is from the slab's highest atom under the layer alone. Atoms count as bonded within 1.22 times the sum of their covalent radii plus 0.1 Å, and hollows of different stacking aren't told apart. Wavenumbers are with the slab held still, so by the reduced mass the stretch of a bond to one of its atoms is too low, by up to about half where that atom is much the lighter. The layer is held still too, so the stretch of a heavy atom's bond to one of its light atoms can be several times too low. The layer serves as the surface. Its atoms stay near their places in the lowest arrangement found in which all touch the slab, and none of the slab's moves by over about 1.8 Å. Each energy is taken against that layer alone. Whatever the equation names is added to the whole layer. Whether such a layer would form, or last at a process's temperature, isn't tested here. Each reactant and product is at its lowest found, in a cell of its own with the whole layer.", "the_layer_alone_in_rev-vdW-DF2": {"copies_by_their_bonds": {"Si to 1 Co and 1 Si": 6, "Si to 2 Co and 1 Si": 3, "Si to 1 Co": 2, "Si to 2 Co and 2 Si": 2, "Si to 1 Si": 2, "Si to 2 Co and 3 Si": 1}, "contacts_of_bonding_length_between_copies": {"Si–Si": 22}}, "search": "The learned potential PET-MAD began 18 scans and 40 guesses with the bonds half made, and refined the lowest. Another search began from a low pose of CH2CHCH2* that DFT had relaxed. DFT tried only the lowest few paths, and a lower one may exist. Moves between sites are taken to be faster than the step.", "known_errors": ["Against 15 barriers of small molecules on Ru, Rh, Ir and NiAl, derived from measurements (three are those of functionals that match molecular beams, one of them RPBE), the mean absolute error was 0.41 eV (46% of the mean size) in rev-vdW-DF2, 0.50 (55%) in r²SCAN+rVV10, 0.35 (39%) in optB88-vdW and 0.16 (18%) in RPBE. On average rev-vdW-DF2 put the 7 from the gas 0.56 eV (77%) too low, the 5 splittings on the surface 0.29 eV (31%) too low and the 3 recombinations 0.28 eV (22%) too high. In rev-vdW-DF2, 29 differences between them of over 0.2 eV (0.87 on average) were 58% off, and 86% had the right sign. So rev-vdW-DF2 missed our pass mark (0.2 eV and 25%, with differences under 50% off and 85% right in sign). RPBE met it. Trends between faces are barely tested. No measured case had a halogen, a precursor or a large ligand, or was on Mo or a silicide.", "That check is of clean faces. Among spectators only two values were checked, water's binding among O on Ru and CO's barrier to burning among O on Rh (with 0.44 of a layer, against the measured 0.5), and the mean absolute error was 0.18 eV (20% of the mean size) in rev-vdW-DF2, 0.33 (37%) in r²SCAN+rVV10, 0.18 (21%) in optB88-vdW and 0.27 (30%) in RPBE. These are too few for a pass.", "A lower arrangement may exist. A fragment that is no step's reactant has seldom had such a start.", "Of 161 random states and tops on covered faces, a search twice as long from another seed found one lower by over 0.1 eV for 29 (18%), by 1.12 eV at most, and only a higher one for 25. It found one for 1 of the 2 that had none.", "In 14 random cases with no spin in the narrower cells, VASP's r²SCAN+rVV10 gave the saddles' heights over their two ends within 0.008 eV of this program's on average (1.0% of their mean size), and 0.04 eV at worst."], "outcome": "The top is a saddle that was converged on DFT's forces, with a negative curvature along its mode. DFT relaxations from its two sides gave the structures before and after it. Those could stop at 0.05 eV/Å, so either may be a shelf and no true minimum.", "top_above_the_reactants_eV": {"covered": {"rev-vdW-DF2": 1.97, "r²SCAN+rVV10": 2.2, "optB88-vdW": 1.99, "RPBE": 2.06, "range": "0.23 eV, 11% of their mean size (0.23 eV without RPBE)"}, "clean": {"rev-vdW-DF2": 1.27, "r²SCAN+rVV10": 1.38, "optB88-vdW": 1.29, "RPBE": 1.33}}, "top_above_the_products_eV": {"covered": {"rev-vdW-DF2": 1.66, "r²SCAN+rVV10": 1.73, "optB88-vdW": 1.96, "RPBE": 2.08, "range": "0.42 eV, 23% of their mean size (0.30 eV without RPBE)"}, "clean": {"rev-vdW-DF2": 0.78, "r²SCAN+rVV10": 0.91, "optB88-vdW": 0.75, "RPBE": 0.74}}, "reaction_energy_eV": {"covered": {"rev-vdW-DF2": 0.31, "r²SCAN+rVV10": 0.47, "optB88-vdW": 0.03, "RPBE": -0.02, "range": "0.49 eV, 236% of their mean size (0.44 eV without RPBE)", "signs": "too near zero to tell"}, "clean": {"rev-vdW-DF2": 0.49, "r²SCAN+rVV10": 0.47, "optB88-vdW": 0.54, "RPBE": 0.59}}, "rise_of_the_top_from_the_clean_face_eV": {"rev-vdW-DF2": 0.4, "r²SCAN+rVV10": 0.54, "optB88-vdW": 0.58, "RPBE": 0.46, "range": "0.18 eV, 36% of their mean size (0.18 eV without RPBE)", "signs": "agree"}, "rates": {"about": "By transition-state theory, at kT/h over the highest in free energy of the top and the two sides, with no tunnelling, diffusion or count of equivalent paths. Where two fragments meet, a constant is per site, and is to be multiplied by both coverages. The adsorbate's atoms vibrate harmonically on a rigid slab, with imaginary modes and those under 50 cm⁻¹ raised to that, which understates the entropy of what is loosely bound. They leave out the layer's own vibrations and the entropy of its arrangements.", "°C": [200, 300, 400], "forward": {"rev-vdW-DF2_zero_point_change_to_the_top_eV": -0.19, "rev-vdW-DF2_prefactor_over_the_top_at_300_°C_per_s": "1.1e+13", "log10_rate_constant_per_s": {"rev-vdW-DF2": [-6.0, -2.6, -0.2], "r²SCAN+rVV10": [-8.4, -4.6, -1.9], "optB88-vdW": [-6.2, -2.8, -0.3], "RPBE": [-7.0, -3.4, -0.9], "range": [2.4, 2.0, 1.7], "range_without_RPBE": [2.4, 2.0, 1.7]}}, "backward": {"rev-vdW-DF2_zero_point_change_to_the_top_eV": -0.07, "rev-vdW-DF2_prefactor_over_the_top_at_300_°C_per_s": "1.6e+12", "log10_rate_constant_per_s": {"rev-vdW-DF2": [-4.7, -1.7, 0.4], "r²SCAN+rVV10": [-5.4, -2.4, -0.2], "optB88-vdW": [-7.9, -4.4, -1.9], "RPBE": [-9.2, -5.5, -2.8], "range": [4.5, 3.8, 3.2], "range_without_RPBE": [3.2, 2.7, 2.3]}}}, "in_rev-vdW-DF2": {"apart": {"CH2CHCH2*": "C to 1 Si (×3)", "CH2CHCH*": "C to 1 Si (×2)", "H*": "H to 1 Si"}, "along_the_path": {"before": {"eV_against_the_top_on_the_structures_mesh": -1.94, "parting_C1–H2_Å": 1.1, "bonded": "C to 1 Si (×3)"}, "top": {"eV_against_the_top_on_the_structures_mesh": 0.0, "parting_C1–H2_Å": 1.9, "bonded": "C to 1 Si (×3); H to 1 Si"}, "after": {"eV_against_the_top_on_the_structures_mesh": -1.08, "parting_C1–H2_Å": 2.88, "bonded": "C to 2 Si; H to 2 Si; C to 1 Si (×2)"}}, "at_the_top": {"bonds_to_the_slab_Å": {"C1–Si(l)": [1.83], "H2–Si(l)": [1.56], "C4–Si(l)": [2.0], "C6–Si(l)": [1.92]}, "own_bonds_Å": {"C1–H3": 1.1, "C1–C4": 1.5, "C4–H5": 1.11, "C4–C6": 1.58, "C6–H7": 1.1, "C6–H8": 1.1}, "bader_charge_e": -2.34, "bader_charges_e": {"C1": -0.76, "H2": -0.52, "H3": 0.05, "C4": -0.54, "H5": 0.03, "C6": -0.64, "H7": 0.02, "H8": 0.02}, "work_function_eV": {"the_layer_alone": 4.54, "with_it": 4.33}, "wavenumbers_cm-1": "609i 205 240 320 404 460 555 586 633 715 744 841 946 1019 1074 1118 1177 1232 1381 1659 2875 2904 2957 3004", "structure_Å": "C1 0.00 0.00 3.09; H2 -0.18 1.89 3.11; H3 -0.38 0.06 4.12; C4 1.46 -0.33 2.98; H5 2.02 0.28 3.71; C6 1.69 -1.84 3.37; H7 1.04 -2.13 4.22; H8 2.74 -1.97 3.70; Si(l) -1.12 -0.23 1.66; Si(l) -0.36 2.53 1.70; Si(l) 2.51 -0.09 1.29; Si(l) 1.32 -2.90 1.81"}}, "doubts": ["Some of these results are doubtful; see the notes after them."], "notes_on_the_results": {"doubts": ["CH2CHCH2* moves an atom of the slab or the layer by 1.25 Å, so it doesn't simply lie on the face as that was cut.", "CH2CHCH* moves an atom of the slab or the layer by 0.95 Å, so it doesn't simply lie on the face as that was cut.", "The top moves an atom of the slab or the layer by 1.48 Å, so it doesn't simply lie on the face as that was cut."]}, "run_times": ["a search for a fragment's layers with the learned potential PET-MAD (120 atoms): 4,148 s on 16 vCPUs (AMD EPYC).", "anneals by molecular dynamics, and relaxations with a learned potential, and not DFT (112 atoms): 157 s on one shared H100.", "relaxations with a learned potential, and not DFT (112 atoms): 2 s on one shared H100.", "rev-vdW-DF2 relaxation of a slab in our DFT code, 5 runs (112 atoms): 84 to 140 s each on 16 vCPUs (AMD EPYC, Intel Xeon).", "rev-vdW-DF2 single point on a slab in our DFT code, with a search for lower electronic states, 4 runs (112 to 120 atoms): 28 to 774 s each on 16 vCPUs (AMD EPYC, Intel Xeon).", "a search for a fragment's poses with the learned potential PET-MAD (120 atoms): 844 s on 16 vCPUs (AMD EPYC).", "a search for a step's saddles with the learned potential PET-MAD, 2 runs (120 atoms): 1,793 to 2,377 s each on 16 vCPUs (AMD EPYC, Intel Xeon).", "rev-vdW-DF2 search for a saddle and its ends in our DFT code, with the learned potential PET-MAD choosing the steps, 2 runs (120 atoms): 1,422 to 2,225 s each on 16 vCPUs (Intel Xeon).", "r²SCAN+rVV10 single point on a slab in our DFT code, with a search for lower electronic states, 2 runs (112 to 120 atoms): 271 to 287 s each on 16 vCPUs (Intel Xeon).", "optB88-vdW single point on a slab in our DFT code, with a search for lower electronic states, 2 runs (112 to 120 atoms): 52 to 138 s each on 16 vCPUs (AMD EPYC, Intel Xeon).", "RPBE single point on a slab in our DFT code, with a search for lower electronic states, 2 runs (112 to 120 atoms): 62 to 97 s each on 16 vCPUs (AMD EPYC).", "rev-vdW-DF2 force constants of an adsorbate by finite differences in our DFT code, 2 runs (120 atoms): 1,266 to 1,360 s each on 16 vCPUs (Intel Xeon)."]}